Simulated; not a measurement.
{"series": "Cr adatoms at steps of Mg", "what_changes": "the step", "about": "These values are gathered from the members' own records, and the series may have further members that aren't given here. A pair of members is compared in the methods that have both. The methods disagree on it if two put it in opposite orders, each by more than any stated margin, and it's otherwise too close to tell if one is within that margin. Signs are counted likewise. A percentage is null where the mean size is within the margin. Agreement between methods doesn't show that they're right.", "quantities": [{"quantity": "barrier for hopping along the step's foot, in eV", "methods_and_checks": ["Plane-wave PAW in the DFT code. Sites and paths were searched on a learned potential that was corrected to each member's first method, and were converged in every semilocal one, while any hybrid's values are single points. The steps lie only four to six rows apart, and wider terraces weren't tried. That, the slab's thinness and its k-mesh can each move a small value by a large part of itself. A barrier for hopping is the highest saddle on the lowest route that was found from the adatom's lowest site to a copy of it, less that site's energy. Against 5 measured barriers along steps, r²SCAN+rVV10's median error is 35% (0.27 eV), and against 10 measured Ehrlich–Schwoebel barriers it is 0.15 eV (120% of their mean size), with 0.68 eV the worst. PBEsol's are 39% and 136%, and RPBE's 30% and 98%. Always guessing the median measured value would err by 18% and 0.05 eV (44%), so both miss our marks. It was noticed afterwards that one measured descent probably counts from a trap at the step's brink. Counted so, r²SCAN+rVV10's median error falls to 0.10 eV (85%), which still misses. Real steps have kinks, at which descent can be easier."], "members": [{"member": "a B step (with a triangular microfacet) of Mg(0001)", "note": "Its own record lists a doubt, and the adatom is only metastable on the surface.", "r²SCAN+rVV10": 0.181, "PBEsol": 0.189, "RPBE": 0.19}, {"member": "an A step (with a square microfacet) of Mg(0001)", "note": "Its own record lists a doubt, and the adatom is only metastable on the surface.", "r²SCAN+rVV10": 0.321, "PBEsol": 0.34, "RPBE": 0.308}], "agreement": {"margin": 0.02, "all methods": {"on_each_member's_sign": {"agree": 2, "disagree": 0}, "on_each_pair's_order": {"agree": 1, "disagree": 0}}, "PBEsol against r²SCAN+rVV10": {"on_each_member's_sign": {"agree": 2, "disagree": 0}, "on_each_pair's_order": {"agree": 1, "disagree": 0}, "mean_difference": 0.0135, "mean_absolute_difference_as_percent_of_the_mean_size": 5.4, "mean_absolute_difference_in_changes_between_members_as_percent_of_their_mean_size": 7.9}, "RPBE against r²SCAN+rVV10": {"on_each_member's_sign": {"agree": 2, "disagree": 0}, "on_each_pair's_order": {"agree": 1, "disagree": 0}, "mean_difference": -0.002, "mean_absolute_difference_as_percent_of_the_mean_size": 4.4, "mean_absolute_difference_in_changes_between_members_as_percent_of_their_mean_size": 15.7}}}, {"quantity": "Ehrlich–Schwoebel barrier, by a hop, in eV", "methods_and_checks": ["Plane-wave PAW in the DFT code. Sites and paths were searched on a learned potential that was corrected to each member's first method, and were converged in every semilocal one, while any hybrid's values are single points. The steps lie only four to six rows apart, and wider terraces weren't tried. That, the slab's thinness and its k-mesh can each move a small value by a large part of itself. An Ehrlich–Schwoebel barrier is the descent's saddle less that of the terrace's hop. Against 5 measured barriers along steps, r²SCAN+rVV10's median error is 35% (0.27 eV), and against 10 measured Ehrlich–Schwoebel barriers it is 0.15 eV (120% of their mean size), with 0.68 eV the worst. PBEsol's are 39% and 136%, and RPBE's 30% and 98%. Always guessing the median measured value would err by 18% and 0.05 eV (44%), so both miss our marks. It was noticed afterwards that one measured descent probably counts from a trap at the step's brink. Counted so, r²SCAN+rVV10's median error falls to 0.10 eV (85%), which still misses. Real steps have kinks, at which descent can be easier."], "members": [{"member": "a B step (with a triangular microfacet) of Mg(0001)", "note": "Its own record lists a doubt, and the adatom is only metastable on the surface.", "r²SCAN+rVV10": 0.282, "PBEsol": 0.303, "RPBE": 0.188}, {"member": "an A step (with a square microfacet) of Mg(0001)", "note": "Its own record lists a doubt, and the adatom is only metastable on the surface.", "r²SCAN+rVV10": 0.309, "PBEsol": 0.319, "RPBE": 0.191}], "agreement": {"margin": 0.02, "all methods": {"on_each_member's_sign": {"agree": 2, "disagree": 0}, "on_each_pair's_order": {"agree": 0, "disagree": 0, "too_close_to_tell": 1}}, "PBEsol against r²SCAN+rVV10": {"on_each_member's_sign": {"agree": 2, "disagree": 0}, "on_each_pair's_order": {"agree": 0, "disagree": 0, "too_close_to_tell": 1}, "mean_difference": 0.0155, "mean_absolute_difference_as_percent_of_the_mean_size": 5.2, "mean_absolute_difference_in_changes_between_members_as_percent_of_their_mean_size": 40.7}, "RPBE against r²SCAN+rVV10": {"on_each_member's_sign": {"agree": 2, "disagree": 0}, "on_each_pair's_order": {"agree": 0, "disagree": 0, "too_close_to_tell": 1}, "mean_difference": -0.106, "mean_absolute_difference_as_percent_of_the_mean_size": 35.9, "mean_absolute_difference_in_changes_between_members_as_percent_of_their_mean_size": 88.9}}}, {"quantity": "Ehrlich–Schwoebel barrier, by exchange, in eV", "methods_and_checks": ["Plane-wave PAW in the DFT code. Sites and paths were searched on a learned potential that was corrected to each member's first method, and were converged in every semilocal one, while any hybrid's values are single points. The steps lie only four to six rows apart, and wider terraces weren't tried. That, the slab's thinness and its k-mesh can each move a small value by a large part of itself. An Ehrlich–Schwoebel barrier is the descent's saddle less that of the terrace's hop. Against 5 measured barriers along steps, r²SCAN+rVV10's median error is 35% (0.27 eV), and against 10 measured Ehrlich–Schwoebel barriers it is 0.15 eV (120% of their mean size), with 0.68 eV the worst. PBEsol's are 39% and 136%, and RPBE's 30% and 98%. Always guessing the median measured value would err by 18% and 0.05 eV (44%), so both miss our marks. It was noticed afterwards that one measured descent probably counts from a trap at the step's brink. Counted so, r²SCAN+rVV10's median error falls to 0.10 eV (85%), which still misses. Real steps have kinks, at which descent can be easier."], "members": [{"member": "a B step (with a triangular microfacet) of Mg(0001)", "note": "Its own record lists a doubt, and the adatom is only metastable on the surface.", "r²SCAN+rVV10": -0.066, "PBEsol": -0.116, "RPBE": -0.088}, {"member": "an A step (with a square microfacet) of Mg(0001)", "note": "Its own record lists a doubt, and the adatom is only metastable on the surface.", "r²SCAN+rVV10": 0.024, "PBEsol": -0.047, "RPBE": -0.02}], "agreement": {"margin": 0.02, "all methods": {"on_each_member's_sign": {"agree": 1, "disagree": 1}, "on_each_pair's_order": {"agree": 1, "disagree": 0}}, "PBEsol against r²SCAN+rVV10": {"on_each_member's_sign": {"agree": 1, "disagree": 1}, "on_each_pair's_order": {"agree": 1, "disagree": 0}, "mean_difference": -0.0605, "mean_absolute_difference_as_percent_of_the_mean_size": 134.4, "mean_absolute_difference_in_changes_between_members_as_percent_of_their_mean_size": 23.3}, "RPBE against r²SCAN+rVV10": {"on_each_member's_sign": {"agree": 1, "disagree": 0, "too_close_to_tell": 1}, "on_each_pair's_order": {"agree": 1, "disagree": 0}, "mean_difference": -0.033, "mean_absolute_difference_as_percent_of_the_mean_size": 73.3, "mean_absolute_difference_in_changes_between_members_as_percent_of_their_mean_size": 24.4}}}, {"quantity": "energy at the step's foot, from the terrace, in eV", "methods_and_checks": ["Plane-wave PAW in the DFT code. Sites and paths were searched on a learned potential that was corrected to each member's first method, and were converged in every semilocal one, while any hybrid's values are single points. The steps lie only four to six rows apart, and wider terraces weren't tried. That, the slab's thinness and its k-mesh can each move a small value by a large part of itself. It is negative where the step's foot binds the adatom more strongly than the terrace does. It wasn't checked against measurements."], "members": [{"member": "a B step (with a triangular microfacet) of Mg(0001)", "note": "Its own record lists a doubt, and the adatom is only metastable on the surface.", "r²SCAN+rVV10": -0.742, "PBEsol": -0.781, "RPBE": -0.667}, {"member": "an A step (with a square microfacet) of Mg(0001)", "note": "Its own record lists a doubt, and the adatom is only metastable on the surface.", "r²SCAN+rVV10": -0.736, "PBEsol": -0.779, "RPBE": -0.68}], "agreement": {"margin": 0.02, "all methods": {"on_each_member's_sign": {"agree": 2, "disagree": 0}, "on_each_pair's_order": {"agree": 0, "disagree": 0, "too_close_to_tell": 1}}, "PBEsol against r²SCAN+rVV10": {"on_each_member's_sign": {"agree": 2, "disagree": 0}, "on_each_pair's_order": {"agree": 0, "disagree": 0, "too_close_to_tell": 1}, "mean_difference": -0.041, "mean_absolute_difference_as_percent_of_the_mean_size": 5.5, "mean_absolute_difference_in_changes_between_members_as_percent_of_their_mean_size": null}, "RPBE against r²SCAN+rVV10": {"on_each_member's_sign": {"agree": 2, "disagree": 0}, "on_each_pair's_order": {"agree": 0, "disagree": 0, "too_close_to_tell": 1}, "mean_difference": 0.0655, "mean_absolute_difference_as_percent_of_the_mean_size": 8.9, "mean_absolute_difference_in_changes_between_members_as_percent_of_their_mean_size": null}}}, {"quantity": "adsorption energy at the step's foot, in eV", "methods_and_checks": ["Plane-wave PAW in the DFT code. Sites and paths were searched on a learned potential that was corrected to each member's first method, and were converged in every semilocal one, while any hybrid's values are single points. The steps lie only four to six rows apart, and wider terraces weren't tried. That, the slab's thinness and its k-mesh can each move a small value by a large part of itself. An adsorption energy is from the clean slab and the free atom, and is negative where the atom binds. Against 26 measured adsorption energies of metal atoms, nearly all on metals, r²SCAN+rVV10's median error is 26% (0.53 eV; always guessing the measured median gives 15%), and it binds too strongly in 21. That misses our mark of 10%."], "members": [{"member": "a B step (with a triangular microfacet) of Mg(0001)", "note": "Its own record lists a doubt, and the adatom is only metastable on the surface.", "r²SCAN+rVV10": -2.27, "PBEsol": -2.427, "RPBE": -1.965}, {"member": "an A step (with a square microfacet) of Mg(0001)", "note": "Its own record lists a doubt, and the adatom is only metastable on the surface.", "r²SCAN+rVV10": -2.288, "PBEsol": -2.452, "RPBE": -1.989}], "agreement": {"margin": 0.02, "all methods": {"on_each_member's_sign": {"agree": 2, "disagree": 0}, "on_each_pair's_order": {"agree": 0, "disagree": 0, "too_close_to_tell": 1}}, "PBEsol against r²SCAN+rVV10": {"on_each_member's_sign": {"agree": 2, "disagree": 0}, "on_each_pair's_order": {"agree": 0, "disagree": 0, "too_close_to_tell": 1}, "mean_difference": -0.161, "mean_absolute_difference_as_percent_of_the_mean_size": 7.0, "mean_absolute_difference_in_changes_between_members_as_percent_of_their_mean_size": null}, "RPBE against r²SCAN+rVV10": {"on_each_member's_sign": {"agree": 2, "disagree": 0}, "on_each_pair's_order": {"agree": 0, "disagree": 0, "too_close_to_tell": 1}, "mean_difference": 0.302, "mean_absolute_difference_as_percent_of_the_mean_size": 13.3, "mean_absolute_difference_in_changes_between_members_as_percent_of_their_mean_size": null}}}]}